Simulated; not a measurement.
{"formula": "Mg2IrGa6", "space_group": "P-3m1", "property": "optical response and colour of a metal", "method": {"name": "r²SCAN", "program": "dft", "known_error": "In our tests on 21 metals, its reflectance near 633 nm missed the measured one by 4 percentage points in the median, but by 19 to 28 in copper, TiN and AuAl₂, and in an earlier test by 38 in VN."}, "notes": ["The spectrum is that of independent particles, without local fields or spin–orbit coupling. The free electrons' damping isn't calculated, but taken as 0.1 eV. The transitions between bands are smeared by 0.1 eV, and their lifetimes, which would smooth peaks and dips, are left out.", "A reflectance is a flat surface's at normal incidence, and the colour is that of its mirror reflection in daylight. They and ε are means over polarisations. The film is free-standing and has that mean ε, and the sunlight is AM1.5G. The sphere is far smaller than the wavelength, and a value for a range is a mean over photon energy. The dip is the lowest clear local minimum from 390 to 750 nm, and its place is only rough.", "The lowest plasmon is taken as the first energy at which ε₁ rises through zero with an ε₂ under 2, or under 5 if that zero is sharp. The strongest peak of energy loss can lie far higher. Over 8 eV ε₁ often grazes zero, so the plasmon can be many eV wide, and another zero could have counted. Its energy hasn't been tested against measurement."], "structure": {"cell": {"a": 5.323, "c": 6.266}, "sites": [["Mg", "2d", "1/3", "2/3", 0.0732], ["Ir", "1a", 0, 0, 0], ["Ga", "6i", 0.1694, 0.8306, 0.6707]], "relaxed_in": "r²SCAN", "starting_structure": "a calculated one from the Alexandria database"}, "values": {"unscreened_plasma_energy_of_free_electrons_eV": 4.91, "least_unscreened_plasma_energy_over_polarisations_eV": 4.26, "polarisation_of_plasmon_and_onset": "across c", "lowest_plasmon_eV": 14.9, "interband_onset_eV": null, "reflectance_percent": {"450 nm": 56, "550 nm": 61, "633 nm": 62, "650 nm": 64}, "permittivity_at_633_nm": {"ε1": -6.6, "ε2": 24}, "dip_in_reflectance": {"wavelength_nm": 460, "reflectance_percent": 55}, "interband_ε2": {"0.5 eV": 60, "0.75 eV": 55, "1 eV": 46, "1.25 eV": 41, "1.5 eV": 44, "2 eV": 23, "3 eV": 21, "5 eV": 7.4}, "plasmonic_quality_−ε1/ε2_at_633_nm": 0.28, "colour_CIELAB": {"L*": 82, "a*": -1, "b*": 4, "C*": 4}, "sunlight_absorbed_by_an_opaque_piece_percent": 35, "daylight_through_a_10_nm_film_percent": 18, "width_of_hyperbolic_range_eV": 0.0, "absorption_of_a_small_sphere_in_water_um2_per_um3": {"400 to 700 nm": 12, "700 to 1350 nm": 3.3}, "mean_interband_ε2_from_800_to_2500_nm": 48}, "ground_state": {"method": "r²SCAN", "program": "dft", "energy_above_hull_meV_per_atom": 68, "magnetic_order": "none"}, "notes_on_the_results": {"notes": ["The free electrons' plasma energy is 4.91 eV (5.2 across c and 4.3 along c). The plasmon is given for light polarised across c, where the crystal conducts best. With the transitions between bands, the lowest plasmon lies at 14.90 eV, where that polarisation's ε₁ rises through zero and ε₂, with the free electrons' part, is 0.30.", "For light polarised across c, the ε₂ of the transitions between bands is already over 1 at 0.3 eV, the lowest energy that is looked at, so no onset is given. A clear window, in which it stays under 1 just above the plasmon, is looked for only where the plasmon lies under 5 eV.", "At 633 nm, depending on the polarisation, it reflects 64% across c and 59% along c, a contrast of 5 points.", "The absorption of a small sphere of it in water has no strong, clear peak between 0.5 and 5 eV, but rises to 57 μm² per μm³ by 5 eV. The sphere's plasmon needs ε₁ near −3.5 and a small ε₂.", "From 2.51 eV to 3.32 eV, ε₁ is negative for one polarisation and positive for another, and that is the widest of several such stretches. But to count as hyperbolic it has to be larger in size than ε₂ in both, and no such range is 0.05 eV wide. Within that stretch it comes nearest at 3.16 eV, where ε is −7.9 + 19i across c and 4.4 + 22i along c."]}, "run_times": {"this_property": ["r²SCAN single point with independent-particle optics (9 atoms, 448 k-points, 110 bands, k·p interpolation between the k-points): 87 s on 4 vCPUs (AMD EPYC)."]}}